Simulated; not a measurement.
{"formula": "Ti4Rh2Pd3", "space_group": "C2/m", "property": "electric field gradients and quadrupole couplings", "method": {"name": "r²SCAN", "program": "our DFT code", "known_error": "In our tests on 74 crystals, none a known magnet or with a U, 83 quadrupole couplings lay typically 10% from the measured ones, but small ones can be far off, and in four salts with nearly degenerate d orbitals Fe's Mössbauer splittings were mostly 1.6 to 3 times too large."}, "notes": ["The gradients are for atoms at rest. Vzz is the tensor's principal value of largest size. A coupling is the size of eQVzz/h, for the isotope's tabulated quadrupole moment Q (Stone, IAEA, INDC(NDS)-0833, 2021). A site's number counts its element's sites in the structure's order.", "The gradients are those of the magnetic state, whose order, uneven filling of the orbitals or slight distortion can give a site a gradient or an asymmetry that the structure's symmetry forbids. Where it makes a site's atoms differ, the largest is given. An NQR line leaves out the hyperfine field of that order, which would split it."], "caution": "Some of these results are doubtful; see the notes after them.", "values": {"sites": {"Ti1": {"Vzz_1e21_V_per_m2": 1.16, "asymmetry": 0.84, "Vzz_axis": "towards a neighbouring Pd", "isotope": "49Ti", "quadrupole_coupling_size_MHz": 6.91, "highest_NQR_line_MHz": 1.37}, "Ti2": {"Vzz_1e21_V_per_m2": -1.37, "asymmetry": 0.04, "Vzz_axis": "along its bonds to Pd and Rh", "isotope": "49Ti", "quadrupole_coupling_size_MHz": 8.15, "highest_NQR_line_MHz": 1.75}, "Rh": {"Vzz_1e21_V_per_m2": -7.78, "asymmetry": 0.93}, "Pd1": {"Vzz_1e21_V_per_m2": -5.12, "asymmetry": 0.97, "isotope": "105Pd", "quadrupole_coupling_size_MHz": 81.6, "highest_NQR_line_MHz": 21.7}, "Pd2": {"Vzz_1e21_V_per_m2": 2.39, "asymmetry": 0.82, "isotope": "105Pd", "quadrupole_coupling_size_MHz": 38.2, "highest_NQR_line_MHz": 10.4}}}, "structure": {"cell": {"a": 8.433, "b": 3.919, "c": 8.374, "beta": 101.43}, "sites": [["Ti", "4i", 0.0283, 0, 0.3362], ["Ti", "4i", 0.3328, 0, 0.1155], ["Rh", "4i", 0.328, 0, 0.7879], ["Pd", "2a", 0, 0, 0], ["Pd", "4i", 0.3393, 0, 0.4376]], "relaxed_in": "r²SCAN", "starting_structure": "a calculated one from the Alexandria database"}, "ground_state": {"method": "r²SCAN", "program": "our DFT code", "energy_above_hull_meV_per_atom": 66, "magnetic_order": "ferromagnetic", "kind_of_order_is_decided_in_this_method": false}, "notes_on_the_results": {"notes": ["The gradient at Pd1 and Pd2 is what is left of large parts that cancel. In our repeats of gradients over 0.3 × 10²¹ V/m² that passed our other checks, our DFT code's and VASP's sizes differed by over a quarter at 3 of 36 sites of Pd and 12 of 55 of Pt.", "At Rh, Pd1 and Pd2, a coarser mesh of k-points may change the gradient by up to a quarter, or by 0.04 × 10²¹ V/m² where it is small.", "Where the asymmetry is near 1, Vzz's sign and axis say little.", "The remaining notes are on the crystal's structure and ground state.", "The magnetic order is undecided, since the lowest states are too close to rank with confidence. DFT often gives a metal weak moments that the real one lacks, so this one's may not be real."]}, "run_times": {"this_property": ["Our DFT code, r²SCAN single point with electric field gradients, 2 runs (9 atoms, spin-polarised): 40 s (1,440 k-points) and 2.1 min (2,880 k-points) on 16 vCPUs (AMD EPYC)."]}}